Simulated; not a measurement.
{"material": "amorphous In₈₂Ga₉Si₉ oxide", "family": "amorphous oxide semiconductors", "design": {"base": "In", "second": "Si", "second_percent": 9, "third": "Ga", "third_percent": 9, "fourth": null, "fourth_percent": 0}, "nominal_atomic_percent": {"Ga": 3.54, "In": 32.22, "O": 60.71, "Si": 3.54}, "method": "One cell of this glass, which learned potentials quenched from the melt and DFT then relaxed. One cell's values scatter about the glass's. Springs kept the hot anions from pairing. So fast a quench leaves more disorder than a real glass has, and the composition may really crystallise or unmix. VASP then calculated the cells in r²SCAN+rVV10 at one k-point, without spin. A cell counts as relaxed if no force is over 0.15 eV/Å. A learned potential proposes how the ions follow a strain or a field, and directions in which it slides are pinned. That can leave one cell's modulus a fifth too high. The moduli are Voigt's averages, an upper bound. Neighbours are counted within 1.32 times the cation's usual distance to its three nearest anions, and their means are over the cations. The mean bond length averages each kind of bond's median. The formation energy is from the elements' crystals and molecules, whose runs had their own cutoff and k-meshes, with no correction. The electrons' responses are plain r²SCAN's. ε∞ is from our DFT code, by perturbation theory on a 3×3×3 mesh, with the cells as VASP had relaxed them. The ions' part of κ is VASP's, with Born charges from a finite field at one k-point. The spectrum is VASP's, of independent electrons on a 3×3×3 mesh, with the empty bands raised by HSE06's shift. Tauc's line is fitted where α is 30,000 to 200,000 per cm, and no gap is given where it ends well below the cells' lowest transitions. The index is at 633 nm, from our DFT code's ε∞, with that spectrum's dispersion.", "check_against_measurements": {"summary": "Against measurements on dense films and bulk glasses of oxides and oxynitrides, this method's mean error, and its root-mean-square error in a change, were: density 1% low and 5% (45 cases); Young's modulus 18% low and 21% (29 cases); index 1% high and 3% (34 cases); dielectric constant κ 3% low and 37% (76 cases); Tauc gap 13% low and 23% (31 cases, and 1 with no value). Over amorphous materials of all sorts, they were 1% high and 2% for 50 bond lengths, and 1% high and 13% for 53 coordination numbers. No formation energy or thermal conductivity was compared. Those cases had ε∞ from VASP's finite field at one k-point, so the index and κ with our DFT code's ε∞ haven't been compared with measurements.", "properties": {"density": {"bar": "met", "least_change_taken_as_resolved": "12%"}, "Young's modulus": {"bar": "missed, with an error in a change of 21% (23% among films), against a bar of 11% and 64% for predicting no change", "least_change_taken_as_resolved": "26%"}, "refractive index": {"bar": "missed, with an error in a change of 4.1% among films, against a bar of 3.5% and 19% for predicting no change", "least_change_taken_as_resolved": "7%"}, "dielectric constant κ": {"bar": "missed, with an error in a change of 37% (45% among films), against a bar of 15% and 90% for predicting no change", "least_change_taken_as_resolved": "57%"}, "mean bond length": {"bar": "missed, with an error in a change of 2.7% among films, against a bar of 2% and 22% for predicting no change", "least_change_taken_as_resolved": "4%"}, "mean coordination number": {"bar": "missed, with an error in a change of 13% (15% among films), against a bar of 10% and 69% for predicting no change", "least_change_taken_as_resolved": "17%"}}}, "atoms_in_the_cell": {"Ga": 3, "In": 33, "O": 62, "Si": 4}, "density_g_per_cm3": 6.38, "youngs_modulus_gpa": 105.046, "mean_coordination": 5.35, "mean_bond_length_angstrom": 2.099, "formation_energy_ev_per_atom": -1.944, "static_dielectric_constant": 15.215, "refractive_index": 2.094, "bulk_modulus_gpa": 108.834, "shear_modulus_gpa": 39.222, "electronic_dielectric_constant": 4.168, "hse06_gap_between_levels_at_gamma_ev": 2.474, "failures": [], "structure_from_the_learned_potential": {"cubic_cell_side_angstrom": 10.996, "positions_angstrom": {"Ga": [[8.121, 2.008, 4.611], [9.466, 7.052, 6.808], [3.33, 5.361, 6.848]], "In": [[7.918, 1.141, 0.866], [1.859, 10.676, 2.473], [2.167, 7.251, 1.173], [10.311, 2.447, 6.725], [8.207, 10.284, 6.585], [1.094, 10.902, 6.348], [10.797, 7.622, 3.59], [6.28, 7.157, 6.749], [5.342, 4.229, 4.908], [1.922, 2.997, 0.252], [4.488, 9.896, 7.43], [2.911, 2.383, 7.921], [2.64, 5.131, 3.34], [5.028, 2.366, 2.188], [1.092, 5.687, 8.921], [4.538, 7.301, 9.553], [1.765, 9.413, 9.784], [10.632, 5.31, 1.208], [5.445, 10.644, 4.572], [4.696, 9.33, 1.667], [4.218, 0.822, 10.373], [7.021, 9.415, 10.072], [3.578, 7.963, 4.381], [2.755, 2.019, 4.903], [9.83, 8.99, 0.744], [9.567, 3.416, 10.164], [7.974, 4.338, 7.48], [6.802, 1.447, 8.281], [8.463, 5.065, 4.172], [5.583, 6.035, 1.556], [10.96, 2.392, 2.967], [5.664, 3.623, 10.256], [9.334, 10.461, 3.66]], "O": [[9.004, 1.288, 2.76], [8.11, 8.244, 6.603], [1.672, 6.523, 7.03], [4.065, 7.259, 2.265], [0.031, 7.355, 1.061], [10.215, 6.786, 8.566], [2.293, 1.505, 9.742], [5.924, 8.596, 8.447], [5.188, 5.561, 10.613], [10.124, 5.698, 3.219], [1.781, 7.143, 3.386], [7.486, 3.235, 9.265], [4.673, 0.387, 1.368], [10.792, 0.774, 8.083], [9.08, 5.456, 10.656], [4.719, 4.448, 2.851], [10.009, 10.795, 5.644], [7.692, 6.231, 8.499], [5.056, 8.818, 5.693], [10.81, 10.09, 10.2], [6.401, 0.448, 10.132], [8.104, 10.084, 0.945], [3.747, 3.538, 6.108], [1.322, 2.157, 6.508], [8.779, 8.414, 3.622], [0.552, 4.29, 10.339], [2.339, 7.268, 9.987], [4.745, 1.656, 4.139], [10.808, 7.828, 5.773], [8.549, 10.539, 8.679], [4.365, 6.698, 7.594], [7.133, 3.474, 4.041], [4.002, 2.889, 0.428], [9.44, 1.329, 10.35], [6.248, 4.987, 6.572], [3.73, 5.917, 5.023], [8.084, 2.191, 6.636], [6.703, 2.791, 1.009], [1.282, 0.615, 4.252], [3.693, 9.968, 9.351], [8.6, 8.019, 10.278], [2.433, 9.377, 0.887], [10.928, 9.603, 2.589], [5.553, 8.265, 0.152], [7.408, 6.75, 2.099], [9.97, 3.871, 8.156], [9.784, 2.897, 4.702], [4.894, 2.262, 8.778], [1.696, 3.398, 3.75], [1.316, 1.502, 1.59], [3.209, 0.441, 6.667], [6.901, 6.689, 4.555], [6.202, 0.023, 6.878], [0.989, 9.112, 7.808], [3.662, 9.899, 3.459], [9.147, 5.436, 6.071], [7.508, 0.209, 4.614], [6.243, 9.006, 3.192], [1.882, 5.117, 1.389], [10.002, 3.368, 1.325], [2.168, 8.885, 5.644], [2.671, 4.453, 8.356]], "Si": [[1.225, 8.021, 6.612], [8.854, 6.608, 9.549], [7.283, 7.769, 3.374], [9.946, 0.176, 9.299]]}}, "structure_relaxed_by_dft": {"cubic_cell_side_angstrom": 10.992, "positions_angstrom": {"Ga": [[8.111, 1.999, 4.618], [9.462, 7.048, 6.809], [3.335, 5.349, 6.863]], "In": [[7.93, 1.165, 0.882], [1.852, 10.673, 2.475], [2.173, 7.25, 1.169], [10.313, 2.47, 6.716], [8.185, 10.277, 6.578], [1.07, 10.894, 6.342], [10.799, 7.624, 3.601], [6.277, 7.152, 6.745], [5.343, 4.26, 4.903], [1.924, 2.985, 0.247], [4.481, 9.884, 7.416], [2.905, 2.372, 7.921], [2.625, 5.128, 3.352], [5.027, 2.374, 2.191], [1.105, 5.693, 8.947], [4.542, 7.325, 9.551], [1.763, 9.432, 9.784], [10.639, 5.303, 1.207], [5.436, 10.642, 4.564], [4.696, 9.331, 1.668], [4.226, 0.806, 10.369], [7.024, 9.421, 10.072], [3.583, 7.962, 4.379], [2.759, 2.007, 4.906], [9.831, 8.985, 0.748], [9.555, 3.42, 10.153], [7.964, 4.336, 7.48], [6.802, 1.443, 8.281], [8.503, 5.019, 4.155], [5.582, 6.017, 1.555], [10.951, 2.387, 2.969], [5.643, 3.628, 10.237], [9.309, 10.44, 3.645]], "O": [[9.005, 1.291, 2.773], [8.105, 8.241, 6.583], [1.671, 6.512, 7.042], [4.07, 7.259, 2.254], [0.044, 7.349, 1.024], [10.22, 6.788, 8.57], [2.291, 1.472, 9.74], [5.936, 8.605, 8.434], [5.184, 5.571, 10.599], [10.152, 5.698, 3.216], [1.787, 7.152, 3.386], [7.478, 3.236, 9.263], [4.696, 0.395, 1.378], [10.79, 0.78, 8.072], [9.077, 5.459, 10.654], [4.709, 4.448, 2.849], [9.989, 10.787, 5.631], [7.697, 6.241, 8.485], [5.067, 8.81, 5.683], [10.802, 10.093, 10.199], [6.398, 0.452, 10.13], [8.117, 10.1, 0.962], [3.743, 3.541, 6.102], [1.321, 2.17, 6.501], [8.773, 8.391, 3.62], [0.55, 4.277, 10.341], [2.339, 7.277, 9.981], [4.742, 1.652, 4.136], [10.816, 7.825, 5.772], [8.542, 10.541, 8.67], [4.361, 6.705, 7.598], [7.116, 3.467, 4.043], [3.999, 2.888, 0.426], [9.431, 1.335, 10.343], [6.226, 4.975, 6.595], [3.731, 5.92, 5.024], [8.088, 2.181, 6.635], [6.696, 2.806, 1.003], [1.264, 0.617, 4.251], [3.697, 9.947, 9.341], [8.602, 8.031, 10.275], [2.442, 9.383, 0.885], [10.926, 9.592, 2.588], [5.561, 8.276, 0.151], [7.412, 6.729, 2.087], [9.967, 3.884, 8.152], [9.77, 2.934, 4.694], [4.886, 2.255, 8.768], [1.702, 3.381, 3.74], [1.3, 1.493, 1.579], [3.195, 0.435, 6.664], [6.891, 6.656, 4.55], [6.184, 0.038, 6.865], [0.98, 9.11, 7.816], [3.653, 9.903, 3.461], [9.135, 5.431, 6.063], [7.489, 0.198, 4.597], [6.24, 8.986, 3.188], [1.889, 5.115, 1.39], [9.969, 3.364, 1.334], [2.194, 8.878, 5.67], [2.673, 4.439, 8.383]], "Si": [[1.231, 8.015, 6.623], [8.855, 6.615, 9.549], [7.277, 7.741, 3.371], [9.941, 0.181, 9.29]]}}, "run_times": ["r²SCAN response to a field in our DFT code, 4 runs (97 to 102 atoms): 26 to 32 s each on one H100."]}